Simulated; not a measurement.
{"formula": "GdNi2As2", "space_group": "I4/mmm", "property": "plasma frequency and Fermi velocity", "method": {"name": "r²SCAN", "program": "The DFT code and BoltzTraP2 26.3.1", "known_error": "In our tests on 28 metals, its plasma frequencies missed the measured ones by 13% in the median and were mostly too high, most of all in the magnets Fe and FeSn, at 1.7 and 2.6 times the measured."}, "notes": ["BoltzTraP2 interpolated the bands from 396 irreducible k-points. The sums over the Fermi surface are at 300 K, without spin–orbit coupling, averaged over magnetic domains. The plasma frequency is Drude's, unscreened. All electrons are taken to have one mean free path λ, which isn't calculated. Correlations that make electrons heavier are left out.", "These are the figures of the magnetic order that is given, and can change much with that order.", "The remaining notes are on the crystal's structure and ground state.", "A real form can lie above another if it is made at high pressure or temperature. DFT can also misrank two forms, as r²SCAN puts rutile above anatase, and hcp Co above bcc.", "r²SCAN can choose the wrong magnetic order in a metal."], "caution": "The crystal's structure or ground state is in some doubt; see the notes after the results.", "values": {"plasma_frequency_eV": 3.91, "rms_fermi_velocity_1e5_m_per_s": 5.2, "resistivity_times_mean_free_path_1e-16_ohm_m2": 17.2, "lowest_plasma_frequency_eV": 3.81, "highest_plasma_frequency_eV": 4.11, "resistivity_times_mean_free_path_along_best_axis_1e-16_ohm_m2": 15.2, "resistivity_times_mean_free_path_along_worst_axis_1e-16_ohm_m2": 18.4}, "structure": {"cell": {"a": 4.035, "c": 9.872}, "sites": [["Gd", "2a", 0, 0, 0], ["Ni", "4d", 0, 0.5, 0.25], ["As", "4e", 0, 0, 0.3694]], "relaxed_in": "r²SCAN", "starting_structure": "a calculated one from the Materials Project"}, "ground_state": {"method": "r²SCAN", "program": "dft", "energy_above_hull_meV_per_atom": 44, "magnetic_order": "antiferromagnetic"}, "notes_on_the_results": {"notes": ["The plasma frequency is 3.81 eV in the ab plane and 4.11 along c, with a root mean square of 3.91. On their own k-mesh, these sums have 0.35 states per eV and atom at the Fermi level.", "The resistivity times λ is 18.4 × 10⁻¹⁶ Ω m² in the ab plane and 15.2 along c, with a harmonic mean of 17.2.", "The remaining notes are on the crystal's structure and ground state.", "Another structure of this formula, one built by analogy with a form of SmNi₂As₂, in space group P4/nmm, lies 24 meV per atom below the crystal."]}, "run_times": {"this_property": ["r²SCAN single point with band energies, 3 runs (10 atoms, 576 k-points, spin-polarised): from 28 s (bands at 134 k-points) to 48 s (bands at 396 k-points) on 16 vCPUs (AMD EPYC), summing to 1.8 min.", "BoltzTraP2, band interpolation and Boltzmann transport, 2 runs (10 atoms, 12 bands): 7 s (396 irreducible k-points) and 8 s (134 irreducible k-points) on 4 vCPUs (Intel Xeon).", "Together these used 30 vCPU-minutes."]}}